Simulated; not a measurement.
{"formula": "Sr5(PO4)3F", "space_group": "P6_3/m", "property": "barrier to an ion's migration", "of": {"ion": "F", "charge": -1, "mechanism": "interstitial", "path": "the easiest"}, "method": {"name": "r²SCAN in a supercell, on paths from nudged elastic bands in the learned potential PET-MAD", "program": "The DFT code, with UPET 0.3.1 and ASE 3.30 for the paths", "known_error": "For insulators' own interstitials we have compared only four barriers with measurements, and plain r²SCAN was 0.2 to 0.4 eV too low for F in three fluorites, and 0.06 for Ag in AgBr."}, "notes": ["The barrier is the least energy, above the lowest form of one isolated interstitial, at which the hops that were found join into an endless path. The energy to make the interstitial, its binding to other defects, and zero-point motion are left out.", "The supercell has 84 atoms and repeats every 9.7 Å, with the crystal's lattice held. The interstitial is made by adding F⁻, against a uniform background charge, so no polaron goes with it.", "The potential's own figures, the hops' lengths and the size corrections come from structures that the learned potential PET-MAD relaxed and DFT didn't. The potential was trained on r²SCAN, and has no notion of charge.", "Each energy has its own size correction, for the strain between the defect and its periodic copies, which the potential finds in a cell of 252 atoms.", "The search follows a limited number of forms and hops, and can miss a lower path.", "Fixed settings of the search for hops, unless a run says otherwise: BFGS relaxes the defect's forms to 0.015 eV/Å or for 150 steps, whichever comes first. Each hop is first relaxed halfway along, in up to 5 of the roomiest ways past the atoms in between. Only hops that may bear on a barrier, and a few more, get a band, by one of those ways. Another way gets one only if its middle lies below that band's top, so a lower way can be missed. A band starts with 5 to 9 images between its ends, and has springs of 1 eV/Å² and the improved tangent. FIRE moves it to 0.3 eV/Å or for 25 steps, and then, with its top image climbing and looser limits for the others, to 0.04 eV/Å or for 80 steps. A band that passes a resting place is split there. A top image that hasn't settled is then moved on its own, by BFGS. A hop is given up if its ends relax to other places, if over 0.12 eV/Å is left on its top image, or if an atom jumps over 2.2 Å between images. In a larger cell BFGS relaxes each form and saddle to 0.01 eV/Å or for 110 steps, with a saddle kept from moving along its unstable mode, or along its band if none is found. It counts as lost there if its fastest atom's distance to one of its 4 nearest neighbours changes by over 0.3 Å. Any band still running 120 minutes into the search is stopped, and so is any relaxation at 180 minutes.", "Fixed settings of the denser bands in PET-MAD: up to 12 hops that still have no saddle, and may decide the easiest path or the barrier that was asked for, get such bands from two starts, and keep the lower. Those have 7 to 35 images between their ends, whatever number the run has set, and springs of 5 eV/Å². FIRE moves them whole for up to 250 steps, and only then do their top images climb, by BFGS. They are given up 220 minutes into the search, and in this potential the search's other two limits on time are 180 minutes longer than usual.", "Fixed settings of DFT's correction of a hop: it takes up to 10 quasi-Newton steps, which start from the potential's force constants and move no atom over 0.2 Å. They end once the next is predicted to change the energy by under 0.02 eV, or 0.06 after the last that is allowed, and that change is added. A saddle whose first forces reach 0.15 eV/Å (rms) is also tested by a step off it, if any step is left.", "The remaining notes are on the crystal's structure and ground state.", "The gap in r²SCAN is typically 20 to 30% too narrow, by our tests."], "caution": "Some of these results are doubtful; see the notes after them.", "structure": {"cell": {"a": 9.725, "c": 7.299}, "sites": [["Sr", "4f", "1/3", "2/3", -0.0003], ["Sr", "6h", 0.0143, 0.2545, 0.25], ["P", "6h", 0.4001, 0.3679, 0.25], ["O", "6h", 0.1494, 0.6688, 0.25], ["O", "6h", 0.5362, 0.1197, 0.25], ["O", "12i", 0.0845, 0.3448, 0.5789], ["F", "2a", 0, 0, 0.25]], "relaxed_in": "r²SCAN", "starting_structure": "a measured one from the Crystallography Open Database"}, "values": {"barrier_eV": 0.02, "path_crosses_the_crystal": "along c", "hops_calculated_in_DFT": [{"between": "form A and form B", "length_Å": 0.77, "direction": "along c", "saddle_above_the_lowest_form_eV": 0.02}], "energy_above_the_lowest_form_eV": {"form A": 0.0, "form B": 0.01}, "size_correction_in_the_barrier_eV": 0.0, "by_the_learned_potential_alone": {"barrier_eV": 0.01, "energies_along_the_limiting_hop_without_size_correction_eV": [0.0, 0.0, 0.0, 0.0, 0.0, 0.0, 0.01]}}, "ground_state": {"method": "r²SCAN", "program": "dft", "energy_above_hull_meV_per_atom": 0, "magnetic_order": "none"}, "notes_on_the_results": {"notes": ["As the potential relaxes it, without DFT, the interstitial can rest in several forms. Form A is a pair of F atoms 2.63 Å apart, in place of one on a site of F. Form B, which is as low, is spread out, with 3 F atoms off their sites in place of 2, whose sites span 3.65 Å.", "For the lowest interstitial, the limiting saddle and the other form, DFT's energy is that of a structure which the potential relaxed and DFT didn't, since DFT's forces on it were already small.", "In the potential the limiting hop only rises, with no saddle, so its top is the interstitial at its upper end.", "On the potential's interstitial and saddle, r²SCAN found forces of 0.03 eV/Å (rms), for which the change from relaxing, under 0.02 eV, was only estimated.", "Joining hops into one network in all three directions takes 1.88 eV, by a calculation that rests partly on structures which only the potential PET-OMat relaxed.", "In the supercell the potential has 0.01 eV for the saddle that limits its own easiest path, and on the same structures, with no atom moved, a second potential, PET-OMat, has 0.00 eV."]}, "run_times": {"this_property": ["The learned potential PET-MAD, relaxations and nudged elastic bands for an interstitial's hops, then single points of the smaller cell in PET-OMat (85 atoms, at least 1 path, minima and saddles relaxed again with 253 atoms): 5.6 min on 16 vCPUs (AMD EPYC).", "The learned potential PET-MAD, finite-difference Hessian to precondition DFT's steps, 3 runs (85 atoms): 82 s to 2.2 min each on 4 vCPUs (AMD EPYC), summing to 5.8 min.", "r²SCAN single point, 3 runs (85 atoms, 1 k-point, charged cell): 27 to 28 s each on 4 vCPUs (AMD EPYC), summing to 82 s.", "Together these used 2.0 vCPU-hours."]}}